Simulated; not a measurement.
{"material": "Re₃B on 4H-SiC(0001)", "family": "contacts to silicon carbide", "design": {"semiconductor": "4H-SiC", "face": "(0001)", "contact": "Re3B"}, "name": "Re₃B on 4H-SiC(0001)", "semiconductor": "4H-SiC", "semiconductor_face": "(0001)", "contact": "Re3B", "contact_structure": "relaxed from COD 1511311", "contact_space_group": "Cmcm", "spin": "none, so any magnetic order is left out", "terminating_element": null, "segregated_element": null, "method": "Periodic cells of alternating semiconductor and contact, each with two interfaces and its own orientation of the contact, which takes the strain. The learned potential PET-MAD chose each cell's endings and arrangement. Our DFT code then relaxed all but the semiconductor's middle in r²SCAN (PAW, 480 eV). A barrier joins r²SCAN's Fermi level to the bulk's HSE06 band edges through the electrostatic potential in that middle, with spin–orbit coupling in the valence edge. It is the named face's, and the interface energy is the mean of that face's and the opposite one's. The interface energy is against the bulk semiconductor and the strained contact, whose strain energy is the learned potential's, at the chemical potentials given, which are in the middle of any range that is left free, and against the pure element for any added atoms. That with no reservoir has each cell at the potentials that favour it least, of those that the two crystals allow. A relaxation has settled once its forces are under 0.12 eV/Å and the next step promises under 0.03 eV, or once they are under 0.35 eV/Å and two steps have gained under 0.03 eV.", "check_against_measurements": {"summary": "This method failed its comparison with measurements on such contacts. Against 8 published barriers of cleanly laid or reacted contacts on bare 6H-SiC, it was 0.39 eV off (root mean square), and 0.18 eV too high on average. Seven more, on oxygen-covered 3C-SiC, were 0.71 eV too low. Over all 15, the difference between two contacts was 0.51 eV off, which is worse than the 0.41 eV of predicting none, and had the right sign in only 12 of 23 pairs that differ by 0.2 eV or more. Most compounds, and interface energies, are unchecked. The calculated gaps are 0.11 to 0.14 eV under the measured ones in Hara's thesis (Kyoto University). So these values are this method's, and aren't known to be a real contact's.", "properties": {}}, "notes": ["with one cell, the barrier is that of the arrangement found, and another search could give a different one", "on this polar face the barrier is rough, as the potential's slope in the semiconductor's middle is followed in a straight line to the face", "every interface is clean and at 0 K; the search lets the outer 3 to 4 Å of each crystal mix, which for a reactive metal can take up most or all of the contact, as that may be only 11 Å thick", "the search is short and can miss the lowest arrangement, and the barriers have no image lowering or band bending", "the k-mesh is shifted to leave out the zone's centre, so states at a band's very edge aren't sampled; a negative barrier means that the Fermi level lies in the band, and its size is rough", "VASP supplied the band edges' small steps from the k-mesh to the true extrema, and the spin–orbit shift", "the search could add or remove outer atoms, so the element that meets the contact needn't be the one that usually ends this face"], "electron_barrier_eV": 1.15, "hole_barrier_eV": 1.98, "hse06_band_gap_eV": 3.14, "interface_energy_J_per_m2": 2.66, "interface_energy_with_no_reservoir_J_per_m2": 3.01, "values_are": "means over the cells", "cells_without_a_result": 0, "barrier_standard_error_eV": 0.27, "barrier_standard_error_is": "from the 0.27 eV by which such a contact's cells usually scatter", "chemical_potentials_against_the_elements_eV": {"Si": -0.36, "C": -0.36, "Re": -0.15, "B": -0.45}, "cells": [{"contact_face": "(001)", "contact_strains_percent": [0.9, -4.0], "area_angstrom2": 65.5, "formula": "C64B20Re60Si72", "electron_barrier_eV": 1.15, "hole_barrier_eV": 1.98, "interface_energy_J_per_m2": 2.66, "rough_electron_barrier_at_the_opposite_face_eV": 1.42, "k_mesh": [4, 4, 1], "largest_force_eV_per_angstrom": 0.097, "relaxation_settled": true, "thickest_mixed_layer_angstrom": 0.0, "contact_atoms": 80, "contact_atoms_over_3.6_angstrom_from_the_semiconductors": 50, "structure_from_the_learned_potential": {"lattice_angstrom": [[-6.152, 0.0, 0.0], [3.076, -10.655, 0.0], [2.983, -1.155, 37.267]], "species": ["Re", "Re", "Re", "Re", "Re", "B", "B", "B", "B", "B", "Re", "Re", "Re", "Re", "Re", "Re", "Re", "Re", "Re", "Re", "Si", "Si", "Si", "Si", "Si", "Si", "Si", "Si", "C", "C", "C", "C", "C", "C", "C", "C", "Si", "Si", "Si", "Si", "Si", "Si", "Si", "Si", "C", "C", "C", "C", "C", "C", "C", "C", "Si", "Si", "Si", "Si", "Si", "Si", "Si", "Si", "C", "C", "C", "C", "C", "C", "C", "C", "Si", "Si", "Si", "Si", "Si", "Si", "Si", "Si", "C", "C", "C", "C", "C", "C", "C", "C", "Si", "Si", "Si", "Si", "Si", "Si", "Si", "Si", "C", "C", "C", "C", "C", "C", "C", "C", "Si", "Si", "Si", "Si", "Si", "Si", "Si", "Si", "C", "C", "C", "C", "C", "C", "C", "C", "Si", "Si", "Si", "Si", "Si", "Si", "Si", "Si", "C", "C", "C", "C", "C", "C", "C", "C", "Si", "Si", "Si", "Si", "Si", "Si", "Si", "Si", "C", "C", "C", "C", "C", "C", "C", "C", "Si", "Si", "Si", "Si", "Si", "Si", "Si", "Si", "Re", "Re", "Re", "Re", "Re", "Re", "Re", "Re", "Re", "Re", "B", "B", "B", "B", "B", "Re", "Re", "Re", "Re", "Re", "Re", "Re", "Re", "Re", "Re", "B", "B", "B", "B", "B", "Re", "Re", "Re", "Re", "Re", "Re", "Re", "Re", "Re", "Re", "Re", "Re", "Re", "Re", "Re", "B", "B", "B", "B", "B", "Re", "Re", "Re", "Re", "Re", "Re", "Re", "Re", "Re", "Re"], "cartesian_positions_angstrom": [[1.054, -9.699, -14.108], [-0.186, -1.194, -14.084], [-0.791, -7.527, -14.062], [-2.656, -5.402, -14.032], [-4.5, -3.303, -14.041], [2.856, -9.957, -12.873], [-4.563, -1.459, -12.764], [0.954, -7.862, -12.724], [-2.784, -3.541, -12.683], [-0.934, -5.718, -12.674], [-1.138, -9.904, -12.632], [-0.624, -3.502, -12.606], [-2.399, -1.349, -12.618], [1.246, -5.674, -12.574], [-2.995, -7.729, -12.496], [1.306, -9.56, -11.416], [0.016, -0.9, -11.361], [-4.51, -3.18, -11.301], [-2.551, -5.199, -11.276], [-0.687, -7.514, -11.306], [-2.773, -9.122, -10.024], [1.38, -5.754, -10.003], [-0.276, -3.72, -9.847], [-1.822, -0.945, -9.732], [-4.394, -0.988, -9.672], [-2.79, -3.262, -9.618], [-0.227, -9.218, -9.641], [-1.163, -6.016, -9.544], [-3.037, -8.906, -8.02], [1.54, -6.188, -8.019], [-0.054, -3.54, -7.898], [-1.565, -0.873, -7.842], [-0.006, -8.91, -7.825], [-3.063, -3.534, -7.793], [-4.622, -0.937, -7.809], [-1.499, -6.203, -7.774], [-3.077, -7.115, -7.365], [-4.634, -4.424, -7.295], [1.569, -9.76, -7.28], [-0.031, -1.787, -7.253], [0.044, -7.115, -7.253], [-1.554, -9.79, -7.228], [-3.076, -1.769, -7.155], [-1.539, -4.425, -7.167], [1.554, -9.762, -5.369], [0.022, -7.107, -5.36], [-1.539, -4.437, -5.308], [-1.546, -9.767, -5.344], [-3.082, -7.109, -5.417], [-4.622, -4.44, -5.377], [-0.01, -1.781, -5.35], [-3.078, -1.77, -5.298], [-3.077, -8.871, -4.73], [1.548, -6.216, -4.737], [0.002, -3.552, -4.715], [0.009, -8.883, -4.731], [-1.537, -6.228, -4.738], [-3.085, -3.555, -4.711], [-4.626, -0.887, -4.712], [-1.533, -0.881, -4.715], [-3.076, -8.879, -2.836], [1.538, -6.215, -2.836], [0.0, -3.552, -2.836], [0.0, -8.879, -2.836], [-1.538, -6.215, -2.836], [-3.076, -3.552, -2.836], [-4.614, -0.888, -2.836], [-1.538, -0.888, -2.836], [-1.538, -7.991, -2.205], [-3.076, -5.327, -2.205], [-4.614, -2.664, -2.205], [1.538, -7.991, -2.205], [0.0, -5.327, -2.205], [-1.538, -2.664, -2.205], [-3.076, 0.0, -2.205], [0.0, 0.0, -2.205], [-1.538, -7.991, -0.312], [-3.076, -5.327, -0.312], [-4.614, -2.664, -0.312], [1.538, -7.991, -0.312], [0.0, -5.327, -0.312], [-1.538, -2.664, -0.312], [-3.076, 0.0, -0.312], [0.0, 0.0, -0.312], [-3.076, -8.879, 0.312], [1.538, -6.215, 0.312], [0.0, -3.552, 0.312], [0.0, -8.879, 0.312], [-1.538, -6.215, 0.312], [-3.076, -3.552, 0.312], [-4.614, -0.888, 0.312], [-1.538, -0.888, 0.312], [-3.076, -8.879, 2.199], [1.538, -6.215, 2.199], [0.0, -3.552, 2.199], [0.0, -8.879, 2.199], [-1.538, -6.215, 2.199], [-3.076, -3.552, 2.199], [-4.614, -0.888, 2.199], [-1.538, -0.888, 2.199], [1.538, -9.767, 2.83], [0.0, -7.103, 2.83], [-1.538, -4.44, 2.83], [-1.538, -9.767, 2.83], [-3.076, -7.103, 2.83], [-4.614, -4.44, 2.83], [0.0, -1.776, 2.83], [-3.076, -1.776, 2.83], [1.537, -9.763, 4.736], [0.004, -7.102, 4.736], [-1.533, -4.445, 4.73], [-1.539, -9.763, 4.724], [-3.075, -7.096, 4.736], [-4.615, -4.437, 4.732], [-0.003, -1.775, 4.73], [-3.076, -1.778, 4.719], [-3.072, -8.87, 5.349], [1.539, -6.208, 5.359], [-0.003, -3.551, 5.352], [-0.006, -8.878, 5.351], [-1.532, -6.22, 5.358], [-3.07, -3.555, 5.336], [-4.61, -0.886, 5.329], [-1.546, -0.888, 5.341], [-4.607, -0.886, 7.212], [-3.062, -3.556, 7.222], [-1.556, -0.89, 7.235], [-3.071, -8.868, 7.248], [-0.004, -3.546, 7.258], [-0.015, -8.882, 7.256], [1.541, -6.202, 7.267], [-1.525, -6.226, 7.27], [0.001, -0.01, 7.81], [-4.586, -2.66, 7.832], [1.525, -7.995, 7.848], [-1.556, -2.659, 7.873], [-0.008, -5.319, 7.886], [-3.091, 0.0, 7.875], [-3.047, -5.317, 7.885], [-1.534, -7.993, 7.922], [0.003, -0.019, 9.67], [-4.559, -2.651, 9.697], [1.507, -7.997, 9.738], [-3.027, -5.313, 9.767], [-1.579, -2.654, 9.775], [-0.011, -10.641, 9.778], [-0.039, -5.311, 9.824], [-1.523, -7.984, 9.875], [0.035, -3.458, 10.226], [1.546, -6.177, 10.258], [-3.139, -8.929, 10.307], [-1.506, -0.838, 10.305], [-4.681, -0.941, 10.404], [0.03, -8.876, 10.483], [-3.153, -3.608, 10.57], [-1.565, -6.217, 10.609], [-1.338, -2.432, 12.131], [-3.192, -0.185, 12.15], [0.551, -4.636, 12.242], [-1.942, -8.699, 12.309], [-3.765, -6.732, 12.43], [-3.265, -4.144, 13.31], [-1.381, -6.284, 13.343], [-5.126, -2.044, 13.314], [-0.813, 0.02, 13.339], [0.463, -8.47, 13.395], [-2.919, -1.908, 13.53], [-1.058, -4.079, 13.568], [-1.703, -10.454, 13.586], [0.762, -6.266, 13.699], [-3.54, -8.439, 13.712], [-1.138, -2.212, 14.883], [-2.98, -0.071, 14.903], [0.719, -4.33, 14.907], [-1.718, -8.574, 14.958], [-3.56, -6.439, 14.975], [-3.69, -2.641, 15.686], [-5.539, -0.525, 15.691], [-1.831, -4.755, 15.734], [1.854, -9.064, 15.746], [0.017, -6.905, 15.766], [-0.072, -5.041, 17.049], [-1.927, -2.91, 17.021], [1.785, -7.184, 17.058], [-3.767, -0.788, 17.014], [-2.518, -9.314, 17.04], [-1.579, -0.708, 17.244], [-0.337, -9.232, 17.278], [0.26, -2.827, 17.232], [-2.183, -7.088, 17.284], [-4.041, -4.95, 17.255], [-3.507, -2.454, 18.462], [-5.34, -0.329, 18.466], [-1.659, -4.571, 18.491], [2.054, -8.847, 18.494], [0.203, -6.706, 18.508], [0.869, -4.187, 19.598], [-0.983, -2.055, 19.601], [-3.425, -6.315, 19.62], [-2.815, 0.072, 19.624], [-1.572, -8.452, 19.63], [-2.565, -1.598, 21.066], [-1.322, -10.129, 21.061], [-0.734, -3.742, 21.033], [-3.161, -7.988, 21.062], [1.122, -5.861, 21.047], [-1.055, -5.937, 20.872], [-2.905, -3.806, 20.845], [0.803, -8.058, 20.874], [-4.742, -1.682, 20.826], [2.646, -10.192, 20.843], [1.026, -4.012, 22.344], [-0.79, -1.888, 22.341], [-3.276, -6.137, 22.367], [-2.617, 0.279, 22.367], [-1.401, -8.276, 22.381]]}, "structure_relaxed_in_r2scan": {"lattice_angstrom": [[-6.152, 0.0, 0.0], [3.076, -10.655, 0.0], [3.007, -1.199, 37.337]], "species": ["Re", "Re", "Re", "Re", "Re", "B", "B", "B", "B", "B", "Re", "Re", "Re", "Re", "Re", "Re", "Re", "Re", "Re", "Re", "Si", "Si", "Si", "Si", "Si", "Si", "Si", "Si", "C", "C", "C", "C", "C", "C", "C", "C", "Si", "Si", "Si", "Si", "Si", "Si", "Si", "Si", "C", "C", "C", "C", "C", "C", "C", "C", "Si", "Si", "Si", "Si", "Si", "Si", "Si", "Si", "C", "C", "C", "C", "C", "C", "C", "C", "Si", "Si", "Si", "Si", "Si", "Si", "Si", "Si", "C", "C", "C", "C", "C", "C", "C", "C", "Si", "Si", "Si", "Si", "Si", "Si", "Si", "Si", "C", "C", "C", "C", "C", "C", "C", "C", "Si", "Si", "Si", "Si", "Si", "Si", "Si", "Si", "C", "C", "C", "C", "C", "C", "C", "C", "Si", "Si", "Si", "Si", "Si", "Si", "Si", "Si", "C", "C", "C", "C", "C", "C", "C", "C", "Si", "Si", "Si", "Si", "Si", "Si", "Si", "Si", "C", "C", "C", "C", "C", "C", "C", "C", "Si", "Si", "Si", "Si", "Si", "Si", "Si", "Si", "Re", "Re", "Re", "Re", "Re", "Re", "Re", "Re", "Re", "Re", "B", "B", "B", "B", "B", "Re", "Re", "Re", "Re", "Re", "Re", "Re", "Re", "Re", "Re", "B", "B", "B", "B", "B", "Re", "Re", "Re", "Re", "Re", "Re", "Re", "Re", "Re", "Re", "Re", "Re", "Re", "Re", "Re", "B", "B", "B", "B", "B", "Re", "Re", "Re", "Re", "Re", "Re", "Re", "Re", "Re", "Re"], "cartesian_positions_angstrom": [[1.055, -9.631, -14.132], [-0.169, -1.136, -14.112], [-0.771, -7.445, -14.094], [-2.619, -5.323, -14.076], [-4.475, -3.244, -14.066], [2.871, -9.914, -12.911], [-4.54, -1.378, -12.804], [0.936, -7.825, -12.753], [-2.791, -3.504, -12.65], [-1.001, -5.7, -12.627], [-1.142, -9.82, -12.671], [-0.651, -3.492, -12.658], [-2.403, -1.284, -12.624], [1.186, -5.632, -12.631], [-3.011, -7.681, -12.548], [1.32, -9.49, -11.443], [-0.007, -0.879, -11.429], [-4.518, -3.085, -11.353], [-2.71, -5.239, -11.324], [-0.705, -7.495, -11.309], [-2.733, -9.073, -10.042], [1.311, -5.856, -9.977], [-0.217, -3.664, -9.788], [-1.824, -1.017, -9.77], [-4.411, -0.908, -9.684], [-2.781, -3.339, -9.639], [-0.211, -9.204, -9.644], [-1.198, -5.91, -9.587], [-3.029, -8.895, -8.024], [1.52, -6.194, -8.006], [-0.03, -3.522, -7.866], [-1.571, -0.879, -7.872], [-0.001, -8.903, -7.83], [-3.06, -3.541, -7.803], [-4.621, -0.92, -7.817], [-1.502, -6.179, -7.805], [-3.074, -7.102, -7.375], [-4.625, -4.429, -7.28], [1.571, -9.763, -7.299], [-0.025, -1.772, -7.248], [0.026, -7.107, -7.262], [-1.547, -9.78, -7.225], [-3.081, -1.773, -7.171], [-1.531, -4.416, -7.163], [1.554, -9.767, -5.378], [0.014, -7.108, -5.362], [-1.537, -4.438, -5.302], [-1.546, -9.768, -5.341], [-3.082, -7.113, -5.418], [-4.622, -4.447, -5.366], [-0.011, -1.776, -5.346], [-3.079, -1.773, -5.306], [-3.08, -8.872, -4.734], [1.546, -6.221, -4.74], [0.003, -3.549, -4.717], [0.01, -8.882, -4.736], [-1.541, -6.229, -4.74], [-3.085, -3.555, -4.713], [-4.626, -0.886, -4.715], [-1.535, -0.88, -4.719], [-3.076, -8.879, -2.836], [1.538, -6.215, -2.836], [0.0, -3.552, -2.836], [0.0, -8.879, -2.836], [-1.538, -6.215, -2.836], [-3.076, -3.552, -2.836], [-4.614, -0.888, -2.836], [-1.538, -0.888, -2.836], [-1.538, -7.991, -2.205], [-3.076, -5.327, -2.205], [-4.614, -2.664, -2.205], [1.538, -7.991, -2.205], [0.0, -5.327, -2.205], [-1.538, -2.664, -2.205], [-3.076, 0.0, -2.205], [0.0, 0.0, -2.205], [-1.538, -7.991, -0.312], [-3.076, -5.327, -0.312], [-4.614, -2.664, -0.312], [1.538, -7.991, -0.312], [0.0, -5.327, -0.312], [-1.538, -2.664, -0.312], [-3.076, 0.0, -0.312], [0.0, 0.0, -0.312], [-3.076, -8.879, 0.312], [1.538, -6.215, 0.312], [0.0, -3.552, 0.312], [0.0, -8.879, 0.312], [-1.538, -6.215, 0.312], [-3.076, -3.552, 0.312], [-4.614, -0.888, 0.312], [-1.538, -0.888, 0.312], [-3.076, -8.879, 2.199], [1.538, -6.215, 2.199], [0.0, -3.552, 2.199], [0.0, -8.879, 2.199], [-1.538, -6.215, 2.199], [-3.076, -3.552, 2.199], [-4.614, -0.888, 2.199], [-1.538, -0.888, 2.199], [1.538, -9.767, 2.83], [0.0, -7.103, 2.83], [-1.538, -4.44, 2.83], [-1.538, -9.767, 2.83], [-3.076, -7.103, 2.83], [-4.614, -4.44, 2.83], [0.0, -1.776, 2.83], [-3.076, -1.776, 2.83], [1.536, -9.765, 4.732], [0.0, -7.104, 4.73], [-1.537, -4.442, 4.724], [-1.542, -9.763, 4.724], [-3.077, -7.101, 4.728], [-4.615, -4.441, 4.73], [-0.003, -1.775, 4.732], [-3.079, -1.776, 4.72], [-3.077, -8.872, 5.358], [1.538, -6.213, 5.36], [-0.003, -3.551, 5.354], [-0.005, -8.88, 5.355], [-1.537, -6.217, 5.354], [-3.072, -3.55, 5.344], [-4.612, -0.882, 5.346], [-1.548, -0.887, 5.352], [-4.611, -0.882, 7.234], [-3.064, -3.546, 7.227], [-1.556, -0.887, 7.248], [-3.078, -8.871, 7.252], [-0.003, -3.542, 7.252], [-0.011, -8.883, 7.251], [1.539, -6.202, 7.259], [-1.537, -6.219, 7.245], [-0.007, -0.002, 7.849], [-4.592, -2.657, 7.855], [1.522, -7.989, 7.867], [-1.547, -2.657, 7.888], [-0.015, -5.322, 7.873], [-3.088, 0.007, 7.9], [-3.054, -5.31, 7.88], [-1.535, -7.986, 7.903], [-0.016, 0.004, 9.719], [-4.576, -2.643, 9.722], [1.497, -7.986, 9.763], [-3.048, -5.291, 9.758], [-1.554, -2.654, 9.799], [-0.015, -10.634, 9.822], [-0.049, -5.323, 9.791], [-1.538, -7.969, 9.818], [0.042, -3.501, 10.292], [1.534, -6.163, 10.306], [-3.128, -8.885, 10.37], [-1.518, -0.848, 10.372], [-4.692, -0.918, 10.437], [-0.008, -8.847, 10.524], [-3.138, -3.576, 10.566], [-1.584, -6.217, 10.573], [-1.341, -2.484, 12.22], [-3.238, -0.231, 12.249], [0.594, -4.647, 12.38], [-1.988, -8.832, 12.473], [-3.754, -6.792, 12.478], [-3.267, -4.195, 13.38], [-1.416, -6.365, 13.373], [-5.12, -2.091, 13.392], [-0.841, -0.057, 13.39], [0.44, -8.539, 13.401], [-2.928, -1.953, 13.618], [-1.086, -4.146, 13.643], [-1.749, -10.528, 13.732], [0.72, -6.353, 13.727], [-3.604, -8.502, 13.804], [-1.136, -2.259, 14.94], [-2.981, -0.123, 14.971], [0.722, -4.358, 14.958], [-1.721, -8.603, 15.01], [-3.559, -6.47, 15.002], [-3.713, -2.725, 15.754], [-5.571, -0.602, 15.769], [-1.852, -4.83, 15.786], [1.816, -9.133, 15.794], [-0.0, -6.976, 15.805], [-0.053, -5.082, 17.067], [-1.904, -2.95, 17.059], [1.8, -7.226, 17.067], [-3.762, -0.835, 17.053], [-2.524, -9.354, 17.059], [-1.584, -0.726, 17.34], [-0.342, -9.263, 17.347], [0.268, -2.858, 17.325], [-2.175, -7.112, 17.365], [-4.037, -4.984, 17.334], [-3.46, -2.47, 18.52], [-5.304, -0.341, 18.525], [-1.611, -4.597, 18.532], [2.082, -8.86, 18.53], [0.24, -6.736, 18.535], [0.85, -4.185, 19.657], [-1.0, -2.068, 19.671], [-3.445, -6.322, 19.662], [-2.824, 0.063, 19.678], [-1.59, -8.454, 19.677], [-2.544, -1.582, 21.16], [-1.3, -10.099, 21.149], [-0.714, -3.721, 21.136], [-3.138, -7.957, 21.143], [1.148, -5.832, 21.132], [-1.025, -5.932, 20.877], [-2.875, -3.809, 20.849], [0.831, -8.052, 20.887], [-4.71, -1.674, 20.844], [2.675, -10.178, 20.873], [1.096, -3.947, 22.393], [-0.723, -1.82, 22.385], [-3.2, -6.058, 22.412], [-2.568, 0.334, 22.412], [-1.339, -8.201, 22.437]]}}], "notes_on_the_results": {"notes": ["the search could add or remove atoms at the chemical potentials given, as if from a reservoir, and the interface energy includes what that gained; had the two crystals been their only source, with pure elements left over, the same cells would give 3.01 J/m², or less if those elements reacted in turn"]}, "run_times": ["structure search with the learned potential PET-MAD, 2 runs (191 to 216 atoms): 656 to 790 s each on 16 vCPUs (AMD EPYC, Intel Xeon).", "r²SCAN relaxation in our DFT code (216 atoms): 403 s on 16 vCPUs (Intel Xeon).", "r²SCAN single point in our DFT code (216 atoms): 1,494 s on 16 vCPUs (Intel Xeon)."]}